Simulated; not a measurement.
{"title": "Dissociative adsorption, on bare Ru(0001): InMe₃ dissociates at its bond to Me", "sort": "dissociative adsorption", "process": "Steps of this sort occur in chemical vapour and atomic layer deposition. These molecules and this surface are one of many combinations that were calculated for comparison, and need not be a working process.", "equation": "InMe₃ → InMe₂* + Me*", "notation": "A star marks what is bound to the surface. Me is methyl.", "surface": "bare Ru(0001)", "molecules": ["InMe₃, trimethylindium (TMIn)"], "series": [{"series": "on several surfaces: InMe₃ dissociates at its bond to Me", "what_changes": "the surface", "here": "bare Ru(0001)"}, {"series": "on bare Ru(0001): MMe₃ dissociates at its bond to Me", "what_changes": "the central atom M", "here": "In"}], "method": {"slab": "The slab was cut from the bulk crystal, with 4 atomic layers. The lowest 2 are held at the bulk's places. The cell has r²SCAN+rVV10's own lattice constants. For this record DFT relaxed all but the 32 held atoms of the slab's 64 (Ru₆₄), in a periodic cell of 10.79 by 10.79 Å at 120° (1.01 nm²) that is 25 Å high.", "dft": "Plane-wave PAW DFT in our DFT code, with a cutoff of 510 eV (around which the plane waves fade out), a 3×3 mesh of k-points shifted from Γ by 0.5 and 0.5 of a step, Gaussian smearing of 0.2 eV and a dipole correction. Each gas is one molecule in a box, at the same cutoff. Structures were converged on r²SCAN+rVV10's own forces, to 0.03 eV/Å unless a doubt says otherwise, by our optimiser, in which a learned potential only chooses the next point. Each energy is then a single point with a search for lower electronic states, magnetic ones included. The values in rev-vdW-DF2 and RPBE are such single points on r²SCAN+rVV10's structures, and not those methods' own minima or saddles. RPBE has no dispersion term, so can put a state that dispersion binds, as it does a large adsorbed molecule, far too high.", "search": "Paths were searched with the potential PET-MAD (PET-MAD-S 1.6, learned from r²SCAN without spin), with D3(BJ) added. From 6 choices of reacting atoms it relaxed 160 poses with the bonds half made, tried to climb from 20 of them to saddles, and drove the bonds from 20 other starts, and found 15 paths, repeats included. The choices were of these sorts: over one Ru atom; with the molecule's In brought to a Ru atom bonded to nine Ru, and its C to a Ru atom bonded to nine Ru. A second learned potential made 78 further searches for saddles and relaxed 200 poses of the adsorbed gas. One of the lowest paths was then tried in DFT. A lower path, or another reaction altogether, may exist. Any barrier between the gas and the path's start wasn't searched for in DFT.", "zero_point_terms": "They are harmonic, from the vibrations of 14 atoms at and around the reacting bonds, with all the others held. Each is for r²SCAN+rVV10's own states, and needn't suit a method whose value is between others."}, "known_errors": ["This sort of step missed our check against measurements. Against 10 barriers from the gas to the dissociation of H₂, CH₄ and NH₃ on elemental metals, derived from experiments, r²SCAN+rVV10 was off by 0.34 eV on average (55% of their mean size), and too low in 9. Of 24 differences over 0.3 eV between those cases, r²SCAN+rVV10 had the right sign in 24, and was off by 0.26 eV (35%) on average. Most of the references are for a rigid face, where ours relaxes. That of H₂ on Ru is on the way in from the gas, where ours is a later saddle. No precursor was checked.", "In 97 random steps of this kind, searched with one potential, a second search with twice the tries found a path more than 0.1 eV lower, or one with no barrier, in 16, where barriers averaged 0.9 eV. Three slower ones hadn't ended, and neither search can find a mechanism that wasn't among its routes.", "On our structures, mostly of non-metals, VASP's single points repeated 133 of r²SCAN+rVV10's barriers to 0.008 eV on average (1% of their mean size), and 159 reaction energies to 0.012 eV (1%). A finer k-mesh moved such values by under 0.01 eV on average (under 1%), and by 0.17 eV at most.", "Energies are electronic ones, extrapolated to no smearing, with no zero-point, thermal or entropy terms and no spin–orbit coupling. They hold for this slab and coverage, and the slab's size wasn't varied for this case."], "reacting_bonds": {"site_and_mechanism": "over one Ru atom", "bonds_to_break": ["In65–C66"], "pairs_that_the_search_drew_together": ["In65–Ru55", "C66–Ru55"]}, "outcome": "No barrier was found along this path. DFT followed it downhill to the reacted state. It starts 0.55 eV below the reactants apart, with the gas's nearest atom 3.5 Å from one of the surface's.", "values": [{"quantity": "barrier from the path's start to its end", "definition": "No saddle was found, in r²SCAN+rVV10. The other methods didn't test that.", "eV": {"r²SCAN+rVV10": 0.0}}, {"quantity": "reaction energy", "definition": "The energy of the path's end less that of the reactants apart. It's negative where the step releases energy. The product is the minimum in which this path ends, and may not be the lowest.", "eV": {"r²SCAN+rVV10": -2.92, "rev-vdW-DF2": -2.57, "RPBE": -1.19}, "agreement": "The slab's 2 methods with dispersion agree on the sign, and span 0.35 eV, or 12% of r²SCAN+rVV10's value. RPBE, without dispersion, has the same sign as r²SCAN+rVV10.", "zero_point_term_to_add_eV": {"r²SCAN+rVV10": -0.05}}, {"quantity": "reaction energy to the lowest product found", "definition": "The same equation's energy, to the lowest product of a separate search over sites and conformers, which a learned potential proposed and DFT relaxed. No path to that product was calculated. This case's series take this value. Its route or site, before it relaxed: with the molecule's In brought to a Ru atom bonded to nine Ru, and its C to a Ru atom bonded to nine Ru. In it In65 is bonded to C66, C74, Ru55, Ru51 and Ru50; C70 is bonded to H72, H71, H73, Ru57, Ru53 and Ru56.", "eV": {"r²SCAN+rVV10": -3.01, "rev-vdW-DF2": -2.67, "RPBE": -1.28}, "agreement": "The slab's 2 methods with dispersion agree on the sign, and span 0.34 eV, or 11% of r²SCAN+rVV10's value. RPBE, without dispersion, has the same sign as r²SCAN+rVV10."}], "states": {"about": "All of these are r²SCAN+rVV10's, unless a key names another method. An atom's number is its place in the cell, and a bonded neighbour is any atom within about 1.3 times the sum of the covalent radii, which at a saddle can be a mere contact. Energies count from the surface before the step, with any arriving gas far away. Where a molecule has no bound empty level, its LUMO is a state of its box. A d band's centre is taken from 10 eV below the Fermi level to 5 eV above. The dipole is the whole cell's, and is positive where its positive end is on top.", "in_order": [{"state": "the surface before the step", "is": "a minimum", "bonded_neighbours_Å": {"Ru55": "9 Ru at 2.57 to 2.70"}, "bader_charges_e": {"Ru55": -0.06}, "work_function_eV": 5.15, "d_band_centres_from_the_fermi_level_eV": {"Ru55": -1.65}, "dipole_e_Å": 0.02}, {"state": "the arriving gas", "is": "a molecule of InC₃H₉", "lengths_Å": {"In65–C66": 2.17}, "bonded_neighbours_Å": {"In65": "C66 2.17, C70 2.17, C74 2.17", "C66": "H69 1.09, H68 1.09, H67 1.09, In65 2.17"}, "bader_charges_e": {"In65": 1.23, "C66": -0.38}, "homo_lumo_gap_eV": {"r²SCAN+rVV10": 4.75}}, {"state": "the path's start", "is": "no minimum, but the point from which DFT's free relaxation began, as the potential's search placed it", "energy_eV": -0.55, "lengths_Å": {"In65–C66": 2.18, "In65–Ru55": 4.28, "C66–Ru55": 3.89}}, {"state": "the path's end", "is": "a minimum", "energy_eV": -2.92, "lengths_Å": {"In65–C66": 4.28, "In65–Ru55": 3.52, "C66–Ru55": 2.3}, "bonded_neighbours_Å": {"Ru55": "C66 2.30, 9 Ru at 2.62 to 2.73", "In65": "C74 2.19, C70 2.19, Ru50 2.76, Ru51 2.77, Ru62 3.14", "C66": "H67 1.11, H69 1.12, H68 1.12, Ru59 2.27, Ru60 2.27, Ru55 2.30"}, "bader_charges_e": {"Ru55": 0.05, "In65": 0.89, "C66": -0.43, "sum over the atoms from the gas": -0.13}, "work_function_eV": 4.58, "dipole_e_Å": 0.34, "other_bonds_since_the_reactants": "Ru50–In65, Ru51–In65, Ru59–C66, Ru60–C66 and Ru62–In65 formed"}]}, "structures": {"about": "Positions in Å of the reacting groups and the atoms that hold them, with the vacuum along +z. The slab is periodic in its plane, so two bonded atoms may be printed a cell apart. The minima and saddles are r²SCAN+rVV10's.", "the path's start": "Ru50 -0.01 3.12 12.31; Ru51 -1.35 5.45 12.31; Ru55 1.34 5.45 12.31; Ru59 4.04 5.45 12.31; Ru60 2.69 7.79 12.31; Ru62 -2.70 3.12 12.31; In65 0.52 4.66 16.44; C66 1.83 6.35 16.06; H67 2.12 6.77 17.03; H68 1.32 7.14 15.50; H69 2.74 6.06 15.53; C70 1.27 2.61 16.37; H71 2.27 2.56 15.94; H72 0.60 1.96 15.80; H73 1.30 2.23 17.39; C74 -1.40 5.01 17.40; H75 -1.29 4.78 18.46; H76 -1.72 6.05 17.31; H77 -2.18 4.36 17.00", "the path's end": "Ru50 0.00 3.10 12.30; Ru51 -1.36 5.46 12.30; Ru55 1.35 5.46 12.36; Ru59 4.04 5.45 12.35; Ru60 2.69 7.79 12.34; Ru62 -2.71 3.11 12.32; In65 -0.92 4.13 14.69; C66 2.74 6.25 14.02; H67 1.86 5.75 14.48; H68 2.74 7.29 14.43; H69 3.64 5.75 14.44; C70 0.09 2.61 15.90; H71 1.16 2.67 15.73; H72 -0.26 1.62 15.59; H73 -0.14 2.79 16.95; C74 -1.88 5.69 15.89; H75 -1.49 5.64 16.90; H76 -1.72 6.67 15.46; H77 -2.96 5.48 15.89"}, "run_times": ["search for the step's paths with the learned potential PET-MAD and D3(BJ) (77 atoms): 1,441 s on 16 vCPUs (AMD EPYC).", "first guesses at the step's saddles with the learned potential PET-MAD and D3(BJ) (77 atoms): 254 s on 16 vCPUs (Intel Xeon).", "searches for saddles and their ends with a learned potential, and not DFT, 2 runs (77 atoms): 12 to 15 s each on one shared H100.", "relaxations with a learned potential, and not DFT, 2 runs (77 atoms): 32 to 33 s each on one shared H100.", "checks of the proposed structures with the learned potential PET-MAD and D3(BJ), 2 runs (77 atoms): 13 to 48 s each on 8 vCPUs (AMD EPYC, Intel Xeon).", "r²SCAN+rVV10 relaxation in our DFT code, with the learned potential PET-MAD choosing the steps, 6 runs (64 to 77 atoms): 105 to 2,646 s each on 16 vCPUs (AMD EPYC, Intel Xeon).", "r²SCAN+rVV10 single point in our DFT code, with a search for lower electronic states, 8 runs (64 to 77 atoms): 568 to 2,618 s each on 16 vCPUs (AMD EPYC, Intel Xeon).", "r²SCAN+rVV10 relaxation of a molecule in our DFT code, with the learned potential PET-MAD choosing the steps (13 atoms): 16 s on 8 vCPUs (AMD EPYC).", "r²SCAN+rVV10 single point of a molecule in our DFT code, with a search for lower electronic states (13 atoms): 22 s on 8 vCPUs (AMD EPYC).", "r²SCAN+rVV10 search for saddles and their ends in our DFT code, with the learned potential PET-MAD choosing the steps (77 atoms): 3,771 s on 16 vCPUs (Intel Xeon).", "search for the lowest product with the learned potential PET-MAD and D3(BJ) (77 atoms): 212 s on 16 vCPUs (Intel Xeon).", "rev-vdW-DF2 single point in our DFT code, with a search for lower electronic states, 3 runs (64 to 77 atoms): 333 to 605 s each on 16 vCPUs (AMD EPYC, Intel Xeon).", "RPBE single point in our DFT code, with a search for lower electronic states, 3 runs (64 to 77 atoms): 264 to 474 s each on 16 vCPUs (AMD EPYC, Intel Xeon, Intel Xeon 6975P-C).", "rev-vdW-DF2 single point of a molecule in our DFT code, with a search for lower electronic states (13 atoms): 30 s on 8 vCPUs (AMD EPYC).", "RPBE single point of a molecule in our DFT code, with a search for lower electronic states (13 atoms): 18 s on 8 vCPUs (AMD EPYC).", "r²SCAN+rVV10 force constants by finite differences in our DFT code, 2 runs (64 to 77 atoms): 195 to 5,105 s each on 16 vCPUs (AMD EPYC, Intel Xeon).", "r²SCAN+rVV10 force constants by finite differences in our DFT code (13 atoms): 418 s on 8 vCPUs (AMD EPYC)."]}